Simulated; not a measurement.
{"formula": "Al(OH)2I·2H2O", "space_group": "C2/c", "property": "electric field gradients and quadrupole couplings", "method": {"name": "r²SCAN+rVV10", "program": "dft", "known_error": "In our tests on 74 crystals, 83 quadrupole couplings of various elements lay typically 10% from the measured ones, and within 25% four times in five, though small ones can be far off."}, "notes": ["The gradients are for atoms at rest. Vzz is the tensor's principal value of largest size. A coupling is the size of eQVzz/h, for the isotope's tabulated quadrupole moment Q (Stone, IAEA, INDC(NDS)-0833, 2021). A site's number counts its element's sites in the structure's order.", "Spin–orbit coupling is left out, which can move the gradients at and beside I. In our tests it moved some heavy elements' by next to nothing, and Bi's in Bi₂Se₃ by over half.", "Our tests had no ²H. Where water or a CH₃, NH₃ or NH₄ group turns, a measured coupling is an average, and can be far smaller.", "The remaining notes are on the crystal's structure and ground state.", "The gap in r²SCAN+rVV10 is typically 20 to 30% too narrow, by our tests.", "With spin–orbit coupling a gap in r²SCAN+rVV10 is usually too narrow, so it needn't be nearer the real one than the gap without."], "values": {"sites": {"Al": {"Vzz_1e21_V_per_m2": -1.5, "asymmetry": 0.52, "isotope": "27Al", "quadrupole_coupling_size_MHz": 5.3, "highest_NQR_line_MHz": 1.52}, "O1": {"Vzz_1e21_V_per_m2": 12.4, "asymmetry": 0.59, "isotope": "17O", "quadrupole_coupling_size_MHz": 7.67, "highest_NQR_line_MHz": 2.17}, "O2": {"Vzz_1e21_V_per_m2": -15.0, "asymmetry": 0.62, "isotope": "17O", "quadrupole_coupling_size_MHz": 9.28, "highest_NQR_line_MHz": 2.62}, "H1": {"Vzz_1e21_V_per_m2": 3.52, "asymmetry": 0.14, "isotope": "2H", "quadrupole_coupling_size_MHz": 0.244, "highest_NQR_line_MHz": 0.191}, "H2": {"Vzz_1e21_V_per_m2": 4.26, "asymmetry": 0.06, "isotope": "2H", "quadrupole_coupling_size_MHz": 0.294, "highest_NQR_line_MHz": 0.225}, "H3": {"Vzz_1e21_V_per_m2": 3.73, "asymmetry": 0.13, "isotope": "2H", "quadrupole_coupling_size_MHz": 0.258, "highest_NQR_line_MHz": 0.202}, "I": {"Vzz_1e21_V_per_m2": 5.36, "asymmetry": 0.64, "Vzz_axis": "at 82° to the line to its nearest atom, an H", "isotope": "127I", "quadrupole_coupling_size_MHz": 89.2, "highest_NQR_line_MHz": 25.0}}}, "structure": {"cell": {"a": 9.546, "b": 13.448, "c": 5.171, "beta": 121.73}, "sites": [["Al", "4e", 0, 0.0489, 0.25], ["O", "8f", 0.122, 0.0396, 0.6691], ["O", "8f", 0.1388, 0.1605, 0.2743], ["H", "8f", 0.0899, 0.2127, 0.1187], ["H", "8f", 0.2239, 0.072, 0.8126], ["H", "8f", 0.2454, 0.1457, 0.2997], ["I", "4e", 0, 0.6468, 0.25]], "relaxed_in": "r²SCAN+rVV10", "starting_structure": "a calculated one from the Alexandria database"}, "ground_state": {"method": "r²SCAN+rVV10", "program": "dft", "energy_above_hull_meV_per_atom": 0, "magnetic_order": "none"}, "notes_on_the_results": {"notes": ["By Löwdin's projections, I's p orbital along the axis of Vzz holds 1.83 electrons, and the two across it 1.87 each on average. These counts move charge from anions to cations, so they compare only between sites with like neighbours, and to about 0.03 electron. In our tests an imbalance of under 0.2 electron followed the gradient poorly."]}, "run_times": {"this_property": ["r²SCAN+rVV10 single point with electric field gradients (24 atoms, 135 k-points): 12 s on 16 vCPUs (Intel Xeon).", "r²SCAN+rVV10 single point (24 atoms, 135 k-points): 17 s on 16 vCPUs (Intel Xeon).", "Together these used 7.7 vCPU-minutes."]}}